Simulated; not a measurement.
{"formula": "CaPd6Ag6", "space_group": "Immm", "property": "electric field gradients and quadrupole couplings", "method": {"name": "r²SCAN", "program": "our DFT code", "known_error": "In our tests on 74 crystals, 83 quadrupole couplings of various elements lay typically 10% from the measured ones, and within 25% four times in five, though small ones can be far off."}, "notes": ["The gradients are for atoms at rest. Vzz is the tensor's principal value of largest size. A coupling is the size of eQVzz/h, for the isotope's tabulated quadrupole moment Q (Stone, IAEA, INDC(NDS)-0833, 2021). A site's number counts its element's sites in the structure's order."], "caution": "Some of these results are doubtful; see the notes after them.", "values": {"sites": {"Ca": {"Vzz_1e21_V_per_m2": 0.44, "asymmetry": 0.96, "Vzz_axis": "along b (towards a neighbouring Ag)", "isotope": "43Ca", "quadrupole_coupling_size_MHz": 0.437, "highest_NQR_line_MHz": 0.084}, "Pd1": {"Vzz_1e21_V_per_m2": 3.4, "asymmetry": 0.17, "isotope": "105Pd", "quadrupole_coupling_size_MHz": 54.2, "highest_NQR_line_MHz": 16.2}, "Pd2": {"Vzz_1e21_V_per_m2": 4.15, "asymmetry": 0.27, "isotope": "105Pd", "quadrupole_coupling_size_MHz": 66.2, "highest_NQR_line_MHz": 19.6}, "Ag1": {"Vzz_1e21_V_per_m2": -6.48, "asymmetry": 0.51}, "Ag2": {"Vzz_1e21_V_per_m2": -8.2, "asymmetry": 0.06}, "Ag3": {"Vzz_1e21_V_per_m2": 6.57, "asymmetry": 0.31}}}, "structure": {"cell": {"a": 5.317, "b": 9.253, "c": 9.27}, "sites": [["Ca", "2a", 0, 0, 0], ["Pd", "4j", 0.5, 0, 0.2237], ["Pd", "8k", 0.25, 0.25, 0.25], ["Ag", "4g", 0, 0.3512, 0], ["Ag", "4h", 0, 0.2929, 0.5], ["Ag", "4i", 0, 0, 0.3478]], "relaxed_in": "r²SCAN", "starting_structure": "a calculated one from the Alexandria database"}, "ground_state": {"method": "r²SCAN", "program": "our DFT code", "energy_above_hull_meV_per_atom": 37, "magnetic_order": "none"}, "notes_on_the_results": {"notes": ["The gradient at Pd1 and Pd2 is what is left of large parts that cancel. In our repeats of gradients over 0.3 × 10²¹ V/m² that passed our other checks, our DFT code's and VASP's sizes differed by over a quarter at 3 of 36 sites of Pd and 12 of 55 of Pt.", "At Pd1, Pd2, Ag1, Ag2 and Ag3, a coarser mesh of k-points may change the gradient by up to a quarter, or by 0.04 × 10²¹ V/m² where it is small.", "Where the asymmetry is near 1, Vzz's sign and axis say little."]}, "run_times": {"this_property": ["Our DFT code, r²SCAN single point with electric field gradients, 2 runs (13 atoms): 14 s (384 k-points) and 28 s (864 k-points) on 16 vCPUs (Intel Xeon)."]}}